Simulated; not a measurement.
{"formula": "Li3ScNp2Se6", "space_group": "C2/m", "property": "Bader charges", "method": {"name": "r²SCAN, with Bader's analysis of the density", "program": "our DFT code", "known_error": "In our tests on over 100 crystals, our DFT code's and VASP's mean charges of an element differed by 0.01 e in the median, and by about 0.3 e at most, in perchlorates, where our DFT code's match a calculation with all the electrons."}, "notes": ["A Bader charge is not an oxidation state: in a salt it's usually smaller, and in an alloy it also counts how the atoms share the space.", "Our own script averages the atoms' charges, and gives any maximum of the density on a bond between two like atoms of a non-metal or metalloid to those atoms.", "The values leave out spin–orbit coupling.", "The remaining notes are on the crystal's structure and ground state.", "A partly filled 5f shell has several states in r²SCAN, and a calculation can end in one that is up to 0.1 eV per atom above the lowest, with another gap and another ranking of the magnetic orders.", "The ground state's moments on neptunium are the spins alone, without the orbital moments that spin–orbit coupling brings. The real moments on neptunium, and their order, may be quite different, or they may vanish.", "r²SCAN puts the filled 5f levels of neptunium too high and the empty ones too low, so the real gap may be much wider than r²SCAN's.", "The ground state's two gaps alone don't show whether spin–orbit coupling has inverted the bands.", "With spin–orbit coupling a gap in r²SCAN is usually too narrow, unless the bands are inverted, so it needn't be nearer the real one than the gap without.", "r²SCAN can choose the wrong magnetic order, or give one to a crystal that really has none."], "caution": "The crystal's structure or ground state is in some doubt; see the notes after the results.", "structure": {"cell": {"a": 7.066, "b": 12.299, "c": 6.875, "beta": 109.73}, "sites": [["Li", "2a", 0, 0, 0], ["Li", "4g", 0, 0.343, 0], ["Sc", "2d", 0, 0.5, 0.5], ["Np", "4h", 0, 0.1668, 0.5], ["Se", "4i", 0.2664, 0, 0.7484], ["Se", "8j", 0.2398, 0.3431, 0.7522]], "relaxed_in": "r²SCAN", "starting_structure": "a calculated one from the Alexandria database"}, "values": {"mean_charges_e": {"Li": 0.91, "Sc": 1.81, "Np": 1.78, "Se": -1.35}, "mean_basin_volumes_Å3": {"Li": 4.1, "Sc": 11.1, "Np": 21.6, "Se": 35.8}}, "ground_state": {"method": "r²SCAN", "program": "our DFT code", "energy_above_hull_meV_per_atom": 20, "magnetic_order": "ferromagnetic", "kind_of_order_is_decided_in_this_method": false}, "notes_on_the_results": {"notes": ["The remaining notes are on the crystal's structure and ground state.", "The magnetic order is undecided, since the lowest states are too close to rank with confidence.", "The gap depends on the order: in r²SCAN and on the same k-points, another state, with opposed spins and no net moment, has a gap that is 0.22 eV wider."]}, "run_times": {"this_property": ["Our DFT code, r²SCAN single point with Bader charges (12 atoms, 160 k-points, spin-polarised): 10 min on 16 vCPUs (Intel Xeon)."]}}